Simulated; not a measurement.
{"fragment": "HCl", "formula": "HCl", "covered_by": "O*, 6 in the cell, or 5.8 a nm²", "face": "Ir(111)", "about": "Part of a network of reactions for the thermal atomic layer deposition of Ir on itself. The slab was cut from the crystal at rev-vdW-DF2's lattice (a = 3.859 Å), and is 11.1 Å thick, with its lowest 67% of atoms held. In rev-vdW-DF2's tests of this slab with Cl, CO and an adatom, a finer k-mesh than the energies' moved an energy of adsorption by up to 0.02 eV (1.0%), a wider cell (where the site was the same) by 0.05 eV (2.3%), and more held layers by 0.06 eV (2.9%), where the percentages are of those energies' mean size.", "method": "Plane-wave PAW DFT in our DFT code. rev-vdW-DF2 made the structures and vibrations, from starts that learned potentials proposed, and r²SCAN+rVV10, optB88-vdW and RPBE are single points on those structures. optB88-vdW is close kin to rev-vdW-DF2, so their agreement shows little. RPBE has no dispersion, so it binds large fragments too weakly, to the slab and to each other. A star marks what is adsorbed. Energies are electronic, with no zero-point energy unless they say so. PET-MAD ran with D3 dispersion. The slab is Ir96, with its lowest 64 atoms held, in a cell of 1.03 nm² by 27.5 Å, with a dipole correction. Its k-mesh is 2×2 shifted for structures and 3×3 shifted for energies, which are extrapolated from a Gaussian smearing of 0.2 eV. Each energy had a search for lower electronic states. rev-vdW-DF2's also tested for a magnet, and the other methods have spin only where it found one. In a bond or a structure the slab's atoms are marked (s) and the layer's (l), and z is from the slab's highest atom under the layer alone. Atoms count as bonded within 1.22 times the sum of their covalent radii plus 0.1 Å, and hollows of different stacking aren't told apart. Wavenumbers are with the slab held still, so by the reduced mass the stretch of a bond to one of its atoms is too low, by up to about half where that atom is much the lighter. The layer is held still too, so the stretch of a heavy atom's bond to one of its light atoms can be several times too low. The layer's copies are spectators, and whatever the equation names is added to them. Every structure has that same count, which stay whole on the slab but are arranged anew, and its energy is taken against the layer alone, as its own search arranged it, which needn't be the lowest way. What is added can squeeze the spectators into the rest of a small cell, which can cost more than on a wide face at this coverage. Only a metal atom that is added, bare or in a complex, may bond to spectators, and not if one of its ligands is their like. Any other bond to one counts as another species, and so as another step. Whether such a layer would form, or last at a process's temperature, isn't tested here.", "the_layer_alone_in_rev-vdW-DF2": {"copies_by_their_bonds": {"O to 3 Ir": 6}}, "known_errors": ["Against 9 binding energies of H, O and small molecules on Ru, Rh and Ir, derived from measurements, the mean absolute error was 0.33 eV (29% of the mean size) in rev-vdW-DF2, 0.49 (43%) in r²SCAN+rVV10, 0.33 (29%) in optB88-vdW and 0.29 (25%) in RPBE. In rev-vdW-DF2, all of them were too strong. RPBE's error is mostly that of NH₃ and two alkanes, which it binds too weakly or not at all. In rev-vdW-DF2, 7 differences between them of over 0.2 eV (0.61 on average) were 25% off, and 100% had the right sign. So rev-vdW-DF2 missed our pass mark (0.2 eV and 25%, with differences under 50% off and 85% right in sign). Trends between faces are barely tested. No measured case had a halogen, a precursor or a large ligand, or was on Mo or a compound.", "That check is of clean faces. Among spectators only two values were checked, water's binding among O on Ru and CO's barrier to burning among O on Rh (with 0.44 of a layer, against the measured 0.5), and the mean absolute error was 0.18 eV (20% of the mean size) in rev-vdW-DF2, 0.33 (37%) in r²SCAN+rVV10, 0.18 (21%) in optB88-vdW and 0.27 (30%) in RPBE. These are too few for a pass.", "A lower arrangement may exist. A fragment that is no step's reactant has seldom had such a start.", "Of 161 random states and tops on covered faces, a search twice as long from another seed found one lower by over 0.1 eV for 29 (18%), by 1.12 eV at most, and only a higher one for 25. It found one for 1 of the 2 that had none.", "In 14 random cases with no spin in the narrower cells, VASP's r²SCAN+rVV10 gave the saddles' heights over their two ends within 0.008 eV of this program's on average (1.0% of their mean size), and 0.04 eV at worst."], "search": "The learned potential PET-MAD relaxed 56 starts, and then 32 changes to the lowest. Some were set aside, as it bonded to a spectator (17 starts); it broke up (3 starts). Another learned potential relaxed the lowest again. DFT relaxed 5 of the proposed structures.", "reaction": "HCl(g) → HCl*", "its_energy_eV": {"covered": {"rev-vdW-DF2": -0.5, "r²SCAN+rVV10": -0.66, "optB88-vdW": -0.52, "RPBE": 0.09, "range": "0.75 eV, 169% of their mean size (0.16 eV without RPBE)", "signs": "differ, but only by RPBE's"}, "clean": {"rev-vdW-DF2": -0.27, "r²SCAN+rVV10": -0.39, "optB88-vdW": -0.28, "RPBE": 0.22}}, "rise_from_the_clean_face_eV": {"rev-vdW-DF2": -0.23, "r²SCAN+rVV10": -0.26, "optB88-vdW": -0.24, "RPBE": -0.13, "range": "0.13 eV, 60% of their mean size (0.03 eV without RPBE)", "signs": "agree"}, "in_rev-vdW-DF2": {"bonded": "Cl to 1 Ir", "bonded_on_the_clean_face": "Cl to 1 Ir", "bonds_to_the_slab_Å": {"Cl1–Ir(s)": [2.59]}, "own_bonds_Å": {"Cl1–H2": 1.31}, "bader_charge_e": 0.14, "bader_charges_e": {"Cl1": -0.2, "H2": 0.35}, "work_function_eV": {"the_layer_alone": 6.13, "with_it": 5.66}, "wavenumbers_cm-1": "73 82 131 302 567 2566", "to_the_nearest_spectators_Å": ["H2–O(l) 2.10", "Cl1–O(l) 3.40", "Cl1–O(l) 3.41"], "structure_Å": "Cl1 0.00 0.00 2.50; H2 1.14 0.66 2.51; Ir(s) -0.13 -0.07 -0.08; O(l) 2.59 1.50 1.23; O(l) -0.16 -3.15 1.23; O(l) -2.82 1.44 1.23"}, "doubts": ["Some of these results are doubtful; see the notes after them."], "notes_on_the_results": {"doubts": ["In rev-vdW-DF2 1 of 5 starts of HCl* didn't stay as they were. The lowest of those became Cl* + H*, 0.67 eV below the given state, which may be short-lived."]}, "run_times": ["a search for a fragment's layers with the learned potential PET-MAD (114 atoms): 1,346 s on 16 vCPUs (AMD EPYC).", "anneals by molecular dynamics, and relaxations with a learned potential, and not DFT (102 atoms): 136 s on one shared H100.", "relaxations with a learned potential, and not DFT, 2 runs (102 to 104 atoms): 1 to 3 s each on one shared H100.", "rev-vdW-DF2 relaxation of a slab in our DFT code, 9 runs (102 to 104 atoms): 75 to 440 s each on 16 vCPUs (AMD EPYC, Intel Xeon).", "rev-vdW-DF2 single point on a slab in our DFT code, with a search for lower electronic states, 3 runs (102 to 104 atoms): 43 to 473 s each on 16 vCPUs (AMD EPYC).", "a search for a fragment's poses with the learned potential PET-MAD (98 atoms): 288 s on 16 vCPUs (AMD EPYC).", "a search for a fragment's poses among spectators with the learned potential PET-MAD (104 atoms): 297 s on 16 vCPUs (AMD EPYC).", "r²SCAN+rVV10 single point on a slab in our DFT code, with a search for lower electronic states, 2 runs (102 to 104 atoms): 228 to 306 s each on 16 vCPUs (AMD EPYC).", "optB88-vdW single point on a slab in our DFT code, with a search for lower electronic states, 2 runs (102 to 104 atoms): 60 to 90 s each on 16 vCPUs (AMD EPYC).", "RPBE single point on a slab in our DFT code, with a search for lower electronic states, 2 runs (102 to 104 atoms): 61 to 129 s each on 16 vCPUs (AMD EPYC, Intel Xeon).", "rev-vdW-DF2 force constants of an adsorbate by finite differences in our DFT code (104 atoms): 627 s on 16 vCPUs (Intel Xeon)."]}